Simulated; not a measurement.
{"formula": "GeVSe3", "space_group": "P-1", "property": "altermagnetism and spin splitting", "method": {"name": "r²SCAN+rVV10", "program": "dft", "known_error": "Its classing of a given order agreed with a second analysis for all 137 antiferromagnets in our tests, so it is as sure as the calculated order and structure."}, "notes": ["These values belong to the calculated collinear order, which may well not be the real one, and another order would have others.", "The remaining notes are on the crystal's structure and ground state.", "The crystal's structure is within 0.1 Å of space group R-3.", "Without a U, the gap in r²SCAN+rVV10 of a compound with moments on an open d shell can be several times too narrow.", "r²SCAN+rVV10 can choose the wrong magnetic order, or give one to a crystal that really has none."], "structure": {"cell": {"a": 6.375, "b": 6.377, "c": 7.408, "alpha": 64.6, "beta": 64.39, "gamma": 60.05}, "sites": [["Ge", "2i", 0.061, 0.0609, 0.3174], ["V", "2i", 0.3339, 0.3341, 0.4981], ["Se", "2i", 0.0829, 0.4494, 0.2478], ["Se", "2i", 0.2799, 0.9172, 0.7521], ["Se", "2i", 0.4491, 0.721, 0.2472]], "relaxed_in": "r²SCAN+rVV10", "starting_structure": "a calculated one from the Alexandria database"}, "values": {"is_altermagnet": false, "largest_spin_moment_within_a_sphere_μB": 1.81}, "ground_state": {"method": "r²SCAN+rVV10", "program": "dft", "energy_above_hull_meV_per_atom": 23, "magnetic_order": "antiferromagnetic"}, "notes_on_the_results": {"notes": ["In the calculated order, spins are opposed in 1/3 of the V–V pairs at 3.68 Å. The real crystal's pattern can be another.", "It isn't an altermagnet, since a translation takes one spin's atoms to the other's, which makes the two spins' bands the same at every k-point. None of the orders that were searched is one."]}}